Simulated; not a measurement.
{"formula": "CdTaO3F", "space_group": "P2_1/m", "property": "effective masses", "method": {"name": "r²SCAN without spin–orbit coupling or phonons, as the bare bands' conductivity masses, averaged over each edge's carriers at 300 K", "program": "The DFT code and BoltzTraP2 26.3.1", "known_error": "We have no test on bands as narrow as its holes', whose masses depend strongly on the functional, and whose real carriers often hop as small polarons, while in our tests the electrons' masses of 12 semiconductors were 8% off HSE06's."}, "notes": ["A carrier's mass is the harmonic mean over directions.", "The distance to the next band is the least at one k-point, among the states within 0.1 eV of the edge.", "Coordinates of k are in the reciprocal axes of the conventional cell.", "The remaining notes are on the crystal's structure and ground state.", "In a wide-gap oxide of Ti, V, Nb, Ta, Mo or W, the gap in r²SCAN is typically 0 to 15% below the measured edge of absorption, by our tests."], "structure": {"cell": {"a": 6.642, "b": 3.766, "c": 7.044, "beta": 110.05}, "sites": [["Cd", "2e", 0.1266, 0.25, 0.2092], ["Ta", "2e", 0.3468, 0.25, 0.7946], ["O", "2e", 0.1063, 0.25, 0.8841], ["O", "2e", 0.2121, 0.25, 0.5288], ["O", "2e", 0.5765, 0.25, 0.1323], ["F", "2e", 0.6474, 0.25, 0.7617]], "relaxed_in": "r²SCAN", "starting_structure": "a calculated one from the Open Quantum Materials Database"}, "values": {"electron_mass_mₑ": 0.67, "electron_masses_by_direction_mₑ": {"at 3° from a": 0.52, "along b": 0.58, "at 3° from the normal to the ab plane": 1.2}, "electron_density_of_states_mass_mₑ": 0.7, "effective_density_of_conduction_states_at_300_K_per_cm3": 1.5e+19, "conduction_bottom_at": "Γ", "distance_to_the_next_conduction_band_eV": 0.61, "hole_mass_mₑ": 7.0, "hole_masses_by_direction_mₑ": {"at 2° from the normal to the ab plane": 6.2, "along b": 6.6, "at 2° from a": 8.8}, "hole_density_of_states_mass_mₑ": 14, "effective_density_of_valence_states_at_300_K_per_cm3": 1.3e+21, "valence_top_at": "near k = (0.4, 0, 0.19)", "distance_to_the_next_valence_band_eV": 0.0}, "ground_state": {"method": "r²SCAN", "program": "dft", "energy_above_hull_meV_per_atom": 24, "magnetic_order": "none"}, "notes_on_the_results": {"notes": ["The remaining notes are on the crystal's structure and ground state.", "The crystal's relaxation began in space group P-1 with 12 atoms in the primitive cell, and ended within 0.03 Å of the higher symmetry of space group P2_1/m."]}, "run_times": {"this_property": ["r²SCAN single point with band energies, 5 runs (12 atoms, 54 k-points): from 9 s (bands at 266 k-points) to 17 s (bands at 320 k-points) on 16 vCPUs (Intel Xeon), summing to 72 s.", "r²SCAN single point with band energies (12 atoms, 54 k-points, bands at 1 k-point): 10 s on 4 vCPUs (Intel Xeon).", "BoltzTraP2, band interpolation and Boltzmann transport (12 atoms, 5 bands, 701 irreducible k-points): 11 s on 4 vCPUs (AMD EPYC).", "Together these used 21 vCPU-minutes."]}}